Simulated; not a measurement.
{"formula": "Ag2Al2Se3S", "space_group": "C2", "property": "orbital make-up of the electronic states", "method": {"name": "r²SCAN, with Löwdin's projections of the states", "program": "our DFT code", "known_error": "In our tests on 61 crystals, our DFT code and VASP agreed within 0.05 eV on a centre and 1 point on a share nine times in ten, but another choice of orbitals often changes a share by 10 to 60% of itself, and typically moves a centre by 0.1 eV, or by 0.3 for an early metal's d and 0.7 for a metal's p."}, "notes": ["Our DFT code projects the states on free atoms' orbitals, made orthogonal by Löwdin's method, and our own script averages over energy, so counts and shares are approximate.", "A shell's centre is the mean energy of the middle 80% of its filled states, over all its element's atoms, and its marks are the means around their 10% and 90% points. Its count includes its share of the bonds, so a formally empty shell has one too.", "Energies are from the valence-band top, and states are counted down to −12 eV, or −17 for Al 3p, Se 4p and S 3p. A shell may have gaps between its marks, so its centre is a mean and needn't be a level. Weight in a distant band can pull a mark far out, and the centre too.", "The shares of the highest filled and the lowest empty state are means over any states that are degenerate with them. Those within 0.3 eV can differ, since a flatter band nearby can outweigh that state.", "These states are calculated without spin–orbit coupling, which would split Se 4p.", "The remaining notes are on the crystal's structure and ground state.", "r²SCAN puts Cu's and Ag's filled d levels too high, so such a compound's gap is typically 0.6 to 1.1 eV too narrow, and can close."], "caution": "Some of these results are doubtful; see the notes after them.", "structure": {"cell": {"a": 12.224, "b": 5.982, "c": 5.884, "beta": 118.28}, "sites": [["Ag", "4c", 0.1159, 0, 0.842], ["Al", "4c", 0.1233, 0.4893, 0.3776], ["Se", "2a", 0, 0.707, 0], ["Se", "4c", 0.2539, 0.7352, 0.7203], ["S", "2b", 0, 0.2961, 0.5]], "relaxed_in": "r²SCAN", "starting_structure": "a calculated one from the Open Quantum Materials Database"}, "values": {"filled_shells": {"Ag 4d": {"electrons_per_atom": 9.9, "centre_eV": -2.85, "lower_mark_eV": -4.0, "upper_mark_eV": -1.1}, "Al 3p": {"electrons_per_atom": 1.6, "centre_eV": null, "lower_mark_eV": null, "upper_mark_eV": -1.6}, "Se 4p": {"electrons_per_atom": 4.7, "centre_eV": -2.64, "lower_mark_eV": -5.0, "upper_mark_eV": -0.4}, "S 3p": {"electrons_per_atom": 4.8, "centre_eV": -3.26, "lower_mark_eV": -5.6, "upper_mark_eV": -0.8}}, "shares_within_0.3_eV_of_the_valence_band_top_percent": {"Se 4p": 57, "Ag 4d": 26, "S 3p": 11, "Al 3p": 2, "the rest": 3}, "shares_within_0.3_eV_of_the_conduction_band_bottom_percent": {"Se 4p": 5, "S 3p": 1, "Al 3p": 1, "Ag 4d": 1, "the rest": 92}, "shares_of_the_highest_filled_state_percent": {"Se 4p": 56, "Ag 4d": 25, "S 3p": 15, "Al 3p": 1, "the rest": 3}, "shares_of_the_lowest_empty_state_percent": {"Se 4p": 1, "Ag 4d": 1, "the rest": 98}}, "ground_state": {"method": "r²SCAN", "program": "our DFT code", "energy_above_hull_meV_per_atom": 3, "magnetic_order": "none"}, "notes_on_the_results": {"notes": ["Part of Al 3p lies far down, among the s bands, which pull its lower mark down to −13.0 eV, and can pull its centre too, which comes out at −6.14 eV, so neither is given as a value.", "The rest of the states lies in shells that aren't named, such as most elements' outer s, or in no orbital, as between the atoms. At the conduction-band bottom it is so large that the named shells are a poor description. Most metals' empty p shells aren't projected on, so their neighbours' counts and shares take in part of that weight."]}, "run_times": {"this_property": ["Our DFT code, r²SCAN single point with density of states (8 atoms, 5×5×5 k-mesh, 11×11×11 k-mesh for the density of states): 19 s on 16 vCPUs (AMD EPYC)."]}}